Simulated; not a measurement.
{"formula": "CaZrO3", "space_group": "Cmcm", "property": "phonon spectrum", "method": {"name": "harmonic phonons by finite displacements in r²SCAN", "program": "Our DFT code for the forces and phonopy 4.13 for the interpolation, with our own scripts for the force constants and sums", "known_error": "In our tests of r²SCAN, 11 of 136 crystals with a measured structure had an imaginary mode, and in 7 crystals whose lowest mode was at 20i to 73i cm⁻¹, VASP's lay within 9 cm⁻¹ of it."}, "notes": ["The force constants are from frozen waves at 6 distinct wavevectors, on a superlattice that is at least 11 Å across.", "The LO–TO splitting is from Born charges and ε∞ found by perturbation theory in our DFT code with r²SCAN.", "The zone's boundary is listed only where a wave doubles the cell.", "The dispersion's lines are in the reciprocal axes of the conventional cell, and run from Γ up to the wave that doubles the primitive cell. A point with * is interpolated, which is least sure for the lowest branches, and can make a real mode imaginary. At ζ = 0 the longitudinal modes have their shift for that direction.", "A negative frequency is an imaginary one.", "Wavevectors q are in the reciprocal axes of the conventional cell.", "The remaining notes are on the crystal's structure and ground state.", "The gap in r²SCAN is typically 20 to 30% too narrow, by our tests."], "caution": "Some of these results are doubtful; see the notes after them.", "structure": {"cell": {"a": 8.02, "b": 8.078, "c": 8.085}, "sites": [["Ca", "4c", 0, 0.0106, 0.25], ["Ca", "4c", 0, 0.4812, 0.25], ["Zr", "8d", 0.25, 0.25, 0], ["O", "8e", 0.1838, 0, 0], ["O", "8f", 0, 0.3112, 0.5529], ["O", "8g", 0.1878, 0.2582, 0.25]], "relaxed_in": "r²SCAN", "starting_structure": "a guess, made by putting other elements into another crystal's structure, and relaxing or resizing it with learned potentials"}, "values": {"has_imaginary_modes": true, "most_imaginary_frequency_cm-1": -107, "most_imaginary_at": "Γ", "highest_frequency_cm-1": 796, "optical_frequencies_at_gamma_cm-1": [-107, 44, 75, 81, 112, 128, 135, 142, 147, 153, 162, 162, 170, 183, 184, 187, 190, 198, 202, 213, 224, 232, 236, 236, 240, 261, 271, 274, 275, 307, 309, 325, 326, 332, 347, 351, 351, 352, 384, 396, 405, 424, 437, 452, 471, 478, 481, 501, 515, 530, 535, 543, 546, 572, 753, 758, 793], "frequencies_at_zone_boundary_cm-1": {"q = (1, 0, 0)": [-58, -18, 60, 92, 100, 107, 112, 117, 129, 133, 139, 141, 141, 147, 153, 159, 163, 178, 203, 208, 211, 211, 215, 219, 220, 228, 242, 248, 257, 260, 276, 294, 297, 313, 323, 327, 357, 359, 366, 383, 385, 401, 410, 427, 427, 434, 466, 482, 484, 486, 496, 506, 527, 533, 550, 579, 696, 747, 762, 787], "q = (0, 0, 1/2)": [48, 48, 75, 75, 79, 79, 88, 88, 129, 129, 145, 145, 149, 149, 176, 176, 183, 183, 198, 198, 206, 206, 216, 216, 235, 235, 255, 255, 266, 266, 301, 301, 304, 304, 322, 322, 324, 324, 350, 350, 385, 385, 412, 412, 450, 450, 462, 462, 468, 468, 521, 521, 535, 535, 558, 558, 757, 757, 775, 775], "q = (1, 0, 1/2)": [49, 49, 103, 103, 111, 111, 126, 126, 126, 126, 129, 129, 143, 143, 161, 161, 161, 161, 179, 179, 186, 186, 217, 217, 235, 235, 261, 261, 295, 295, 298, 298, 314, 314, 337, 337, 351, 351, 355, 355, 375, 375, 399, 399, 453, 453, 467, 467, 490, 490, 497, 497, 546, 546, 567, 567, 736, 736, 771, 771], "q = (1/2, 1/2, 1/2)": [67, 67, 78, 78, 89, 89, 106, 106, 130, 130, 138, 138, 146, 146, 156, 156, 179, 179, 198, 198, 223, 223, 241, 241, 250, 250, 254, 254, 281, 281, 290, 290, 315, 315, 323, 323, 345, 345, 352, 352, 371, 371, 401, 401, 448, 448, 478, 478, 504, 504, 511, 511, 549, 549, 554, 554, 762, 762, 763, 763], "q = (1/2, 1/2, 0)": [69, 71, 73, 90, 100, 106, 113, 115, 116, 124, 137, 137, 140, 142, 158, 170, 174, 183, 198, 202, 210, 211, 216, 219, 245, 248, 251, 253, 280, 283, 293, 304, 307, 312, 330, 331, 335, 337, 354, 360, 362, 394, 407, 411, 438, 444, 477, 491, 498, 503, 517, 524, 525, 527, 556, 557, 736, 736, 778, 778]}, "dispersion_cm-1": {"(ζ, 0, 0)": {"ζ = 0": [-107, 0, 0, 0, 44, 75, 102, 112, 128, 135, 147, 153, 162, 162, 167, 170, 183, 184, 187, 198, 202, 213, 224, 224, 232, 236, 236, 240, 271, 272, 274, 307, 309, 313, 325, 326, 347, 351, 351, 352, 384, 396, 405, 418, 424, 437, 452, 471, 481, 501, 515, 530, 535, 543, 546, 572, 699, 753, 758, 794], "ζ = 1/2*": [-90, 76, 81, 82, 108, 108, 113, 118, 131, 137, 139, 146, 148, 154, 165, 165, 171, 187, 188, 192, 195, 215, 219, 221, 222, 235, 239, 240, 276, 282, 284, 300, 308, 326, 331, 340, 348, 360, 361, 362, 365, 368, 417, 421, 430, 458, 479, 481, 492, 511, 511, 513, 526, 535, 537, 581, 711, 757, 760, 796], "ζ = 1": [-58, -18, 60, 92, 100, 107, 112, 117, 129, 133, 139, 141, 141, 147, 153, 159, 163, 178, 203, 208, 211, 211, 215, 219, 220, 228, 242, 248, 257, 260, 276, 294, 297, 313, 323, 327, 357, 359, 366, 383, 385, 401, 410, 427, 427, 434, 466, 482, 484, 486, 496, 506, 527, 533, 550, 579, 696, 747, 762, 787]}, "(0, ζ, 0)": {"ζ = 0": [-107, 0, 0, 0, 44, 81, 111, 112, 128, 135, 142, 147, 153, 162, 168, 170, 183, 184, 187, 190, 198, 204, 213, 224, 232, 236, 240, 261, 271, 274, 275, 288, 307, 325, 326, 332, 347, 347, 351, 351, 384, 396, 396, 420, 424, 437, 452, 471, 478, 500, 501, 515, 535, 543, 546, 572, 742, 753, 758, 794], "ζ = 1/2*": [23, 58, 67, 80, 97, 105, 107, 110, 120, 134, 135, 142, 147, 148, 152, 159, 172, 175, 193, 195, 202, 207, 218, 219, 236, 242, 245, 258, 274, 282, 284, 290, 301, 304, 323, 325, 338, 354, 359, 367, 380, 388, 392, 427, 430, 442, 449, 472, 481, 498, 515, 524, 529, 529, 551, 559, 724, 749, 772, 779], "ζ = 1": [-58, -18, 60, 92, 100, 107, 112, 117, 129, 133, 139, 141, 141, 147, 153, 159, 163, 178, 203, 208, 211, 211, 215, 219, 220, 228, 242, 248, 257, 260, 276, 294, 297, 313, 323, 327, 357, 359, 366, 383, 385, 401, 410, 427, 427, 434, 466, 482, 484, 486, 496, 506, 527, 533, 550, 579, 696, 747, 762, 787]}, "(0, 0, ζ)": {"ζ = 0": [-107, 0, 0, 0, 75, 78, 81, 112, 128, 139, 142, 147, 153, 162, 170, 172, 183, 187, 190, 198, 202, 203, 213, 224, 232, 236, 236, 261, 271, 274, 275, 307, 309, 310, 325, 326, 332, 347, 351, 352, 384, 396, 405, 421, 424, 437, 452, 471, 478, 481, 511, 515, 530, 535, 546, 572, 752, 753, 758, 794], "ζ = 1/4*": [-85, 43, 44, 77, 80, 83, 83, 103, 111, 136, 138, 140, 162, 170, 170, 172, 186, 188, 189, 192, 207, 215, 218, 218, 228, 231, 237, 245, 275, 277, 299, 300, 307, 315, 317, 320, 327, 337, 345, 357, 383, 392, 407, 419, 434, 443, 457, 467, 475, 476, 514, 526, 527, 535, 547, 569, 754, 758, 759, 789], "ζ = 1/2": [48, 48, 75, 75, 79, 79, 88, 88, 129, 129, 145, 145, 149, 149, 176, 176, 183, 183, 198, 198, 206, 206, 216, 216, 235, 235, 255, 255, 266, 266, 301, 301, 304, 304, 322, 322, 324, 324, 350, 350, 385, 385, 412, 412, 450, 450, 462, 462, 468, 468, 521, 521, 535, 535, 558, 558, 757, 757, 775, 775]}}, "density_of_states": {"bin_width_cm-1": 40, "percent_of_modes": [0, 3, 9, 10, 10, 8, 7, 8, 9, 5, 4, 6, 6, 6, 1, 0, 0, 0, 3, 3], "percent_imaginary": 0.9}, "mean_frequency_cm-1": null, "zero_point_energy_meV_per_atom": null, "vibrational_entropy_J_per_K_mol_atoms": null, "isochoric_heat_capacity_J_per_K_mol_atoms": null}, "ground_state": {"method": "r²SCAN", "program": "our DFT code", "energy_above_hull_meV_per_atom": 35, "magnetic_order": "none"}, "notes_on_the_results": {"notes": ["There are imaginary modes at 2 of the 6 wavevectors that were calculated. The lowest calculated mode is 107i cm⁻¹ at Γ. It has 88% of its kinetic energy on O and 12% on Ca. O moves furthest. So the crystal would distort at 0 K, unless zero-point motion prevents it. Heat can make such a structure stable, which harmonic phonons can't show.", "The optical frequencies at Γ are without the shift of the longitudinal modes, which takes none above the highest.", "The sums over the modes don't count as values, since they need every mode to be real. With every imaginary mode, which is 0.9% of all, taken as a real one of the same size, the sums over the zone give a mean frequency of 315 cm⁻¹, a zero-point energy of 58.6 meV per atom, and at 298 K an entropy of 22.1 and a heat capacity of 20.1 J/(K·mol of atoms). The lowest gap in the spectrum runs from 582 to 696 cm⁻¹.", "The remaining notes are on the crystal's structure and ground state.", "The crystal lies 35 meV per atom above another structure of this formula, a measured one (COD 1532747) in space group Pnma."]}, "run_times": {"this_property": ["Our DFT code, r²SCAN single point, 23 runs (20 atoms, 32 k-points): 14 to 21 s each on 4 vCPUs (AMD EPYC), summing to 7.6 min.", "Our DFT code, r²SCAN single point, 60 runs (40 atoms, 16 k-points): 9 to 16 s each on 16 vCPUs, summing to 12 min.", "Our DFT code, r²SCAN DFPT permittivity and Born charges with their ground state (20 atoms, 32 k-points, further k-points of its own for the field's response): 23 s on 16 vCPUs (AMD EPYC).", "phonopy, phonon spectrum and thermal properties from given force constants (20 atoms): 9 s on 4 vCPUs (Intel Xeon).", "phonopy, phonon density of states from given force constants (20 atoms): 2 s on 4 vCPUs (Intel Xeon).", "phonopy, phonon dispersion from given force constants (20 atoms): 2 s on 4 vCPUs (Intel Xeon).", "Together these used 3.9 vCPU-hours."]}}